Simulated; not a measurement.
{"formula": "SrAlSn3", "space_group": "I4mm", "property": "orbital make-up of the electronic states", "method": {"name": "r²SCAN, with Löwdin's projections of the states", "program": "our DFT code", "known_error": "In our tests on 61 crystals, our DFT code and VASP agreed within 0.05 eV on a centre and 1 point on a share nine times in ten, but another choice of orbitals often changes a share by 10 to 60% of itself, and typically moves a centre by 0.1 eV, or by 0.3 for an early metal's d and 0.7 for a metal's p."}, "notes": ["Our DFT code projects the states on free atoms' orbitals, made orthogonal by Löwdin's method, and our own script averages over energy, so counts and shares are approximate.", "A shell's centre is the mean energy of the middle 80% of its filled states, over all its element's atoms, and its marks are the means around their 10% and 90% points. Its count includes its share of the bonds, so a formally empty shell has one too.", "Energies are from the Fermi level, and states are counted down to −17 eV. A shell may have gaps between its marks, so its centre is a mean and needn't be a level. Weight in a distant band can pull a mark far out, and the centre too.", "Densities of states are of both spins, and are converged to about 5%, except beside narrow peaks and in dips. Those at the Fermi level are averaged over about 0.1 eV, so beside a steep edge they take in its tail.", "The rest of the states lies in shells that aren't named, such as most elements' outer s, or in no orbital, as between the atoms. Most metals' empty p shells aren't projected on, so their neighbours' counts and shares take in part of that weight.", "The empty d shell of Sr is projected on for the shares, and not for the counts.", "The d shell of Sr is wide enough to take in part of the neighbours' states, so its weight at the Fermi level can be too high.", "These states are calculated without spin–orbit coupling, which would split Sn 5p.", "The remaining notes are on the crystal's structure and ground state.", "r²SCAN puts grey tin, the reference for Sn, about 0.1 eV per atom too far below white tin, the metal (against the real difference in Mehl et al., arXiv:2010.07168). So a metal's formation energy can be about 0.1 eV too high for each Sn atom, as our fit to measured intermetallics also finds, with a wide scatter. That changes its energy above the hull only where elemental Sn is a competing phase."], "structure": {"cell": {"a": 5.313, "c": 10.17}, "sites": [["Sr", "2a", 0, 0, 0], ["Al", "2a", 0, 0, 0.3502], ["Sn", "2a", 0, 0, 0.6168], ["Sn", "4b", 0, 0.5, 0.2505]], "relaxed_in": "r²SCAN", "starting_structure": "a calculated one from the Alexandria database"}, "values": {"filled_shells": {"Al 3p": {"electrons_per_atom": 2.3, "centre_eV": -3.74, "lower_mark_eV": -8.5, "upper_mark_eV": -0.9}, "Sn 5s": {"electrons_per_atom": 1.5, "centre_eV": -7.32, "lower_mark_eV": -10.1, "upper_mark_eV": -2.4}, "Sn 5p": {"electrons_per_atom": 2.8, "centre_eV": -2.94, "lower_mark_eV": -7.3, "upper_mark_eV": -0.7}}, "states_at_the_fermi_level_per_eV_per_atom": 0.32, "mean_states_per_eV_per_atom_in_ranges_from_the_fermi_level": {"−1.5 to 0 eV": 0.41, "−0.3 to 0 eV": 0.33, "0 to 0.3 eV": 0.34, "0 to 1.5 eV": 0.49}, "shares_at_the_fermi_level_percent": {"Sn 5p": 57, "Sr 4d": 12, "Sn 5s": 11, "Al 3p": 10, "the rest": 9}, "states_at_the_fermi_level_per_eV_per_atom_of_its_element": {"Sr 4d": 0.2, "Al 3p": 0.16, "Sn 5s": 0.059, "Sn 5p": 0.31}}, "ground_state": {"method": "r²SCAN", "program": "our DFT code", "energy_above_hull_meV_per_atom": 102, "magnetic_order": "none"}, "notes_on_the_results": {"notes": ["Within 1.5 eV of the Fermi level the density of states, per eV and atom and averaged over about 0.1 eV, is highest (0.78) at +1.20 eV. Within 1.5 eV of the Fermi level it is lowest (0.32) at the Fermi level.", "The remaining notes are on the crystal's structure and ground state.", "The crystal's relaxation began in space group Fmm2 with 5 atoms in the primitive cell, and ended within 0.03 Å of the higher symmetry of space group I4mm."]}, "run_times": {"this_property": ["Our DFT code, r²SCAN single point with density of states, 2 runs (5 atoms, 8×8×8 k-mesh, 14×14×14 k-mesh for the density of states): 38 to 39 s each on 4 vCPUs (AMD EPYC).", "Of these, the runs added for the analysis of the shells (methods run: r²SCAN) used 2.5 vCPU-minutes.", "Of these, the runs added for the analysis of the Fermi level (methods run: r²SCAN) used 2.6 vCPU-minutes.", "A calculation may also rest on runs that weren't added for it."]}}